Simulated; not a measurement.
{"formula": "C6H4CdN4S2", "space_group": "P2_1/m", "property": "one free layer's structure and bands, and the energy to peel it off the crystal", "method": {"name": "r²SCAN+rVV10, with HSE06 for the gap that is marked so", "program": "dft", "known_error": "In our tests its exfoliation energies lay within the wide scatter of measurements for three crystals and 35% under the one measurement for a fourth, the gaps of 11 monolayers were on average a fifth narrower than tunnelling spectra give on a substrate (which itself narrows them), and the ionisation energies of three dichalcogenides were within 0.15 eV of the usual values on a substrate, so that with the narrow gaps their affinities came out 0.4 to 0.6 eV too large, while wide-gap BN's ionisation energy was 1.5 eV too small. Those tests were all without HSE06."}, "notes": ["The layer's values leave out spin–orbit coupling.", "The shortest contact between the crystal's layers is H–H.", "The layer was relaxed with about 14 Å of vacuum between its images, keeping its symmetry, and wasn't tested for distortions or unstable vibrations. Its cell is converged to about 0.3% by its stress, with any steps made between relaxations in fixed cells.", "The space group and the ground state are the bulk crystal's, as are the sizes of the errors in the later notes, though their warnings about the method hold for the layer too.", "The remaining notes are on the crystal's structure and ground state.", "The gap in r²SCAN+rVV10 is typically 20 to 30% too narrow, by our tests."], "caution": "Some of these results are doubtful; see the notes after them.", "structure": {"free_layer": {"layer_group_in_its_standard_setting": "p2_1/m11", "cell": {"a": 5.525, "b": 12.528, "gamma": 90.0}, "columns": ["element", "x", "y", "height_Å"], "atoms": [["Cd", 0.0, 0.0, 0.0], ["Cd", 0.0, 0.5, 0.0], ["C", 0.4109, 0.75, -2.571], ["C", 0.3152, 0.6557, -2.08], ["C", 0.3152, 0.8443, -2.08], ["C", 0.507, 0.0905, -1.311], ["C", 0.507, 0.4095, -1.311], ["C", 0.0596, 0.75, -0.728], ["C", 0.9404, 0.25, 0.728], ["C", 0.493, 0.5905, 1.311], ["C", 0.493, 0.9095, 1.311], ["C", 0.6848, 0.1557, 2.08], ["C", 0.6848, 0.3443, 2.08], ["C", 0.5891, 0.25, 2.571], ["N", 0.1391, 0.6559, -1.162], ["N", 0.1391, 0.8441, -1.162], ["N", 0.3262, 0.0958, -0.695], ["N", 0.3262, 0.4042, -0.695], ["N", 0.6738, 0.5958, 0.695], ["N", 0.6738, 0.9042, 0.695], ["N", 0.8609, 0.1559, 1.162], ["N", 0.8609, 0.3441, 1.162], ["H", 0.5545, 0.75, -3.305], ["H", 0.3797, 0.5786, -2.414], ["H", 0.3797, 0.9214, -2.414], ["H", 0.0808, 0.25, -0.031], ["H", 0.9192, 0.75, 0.031], ["H", 0.6203, 0.0786, 2.414], ["H", 0.6203, 0.4214, 2.414], ["H", 0.4455, 0.25, 3.305], ["S", 0.7587, 0.0826, -2.151], ["S", 0.7587, 0.4174, -2.151], ["S", 0.2413, 0.5826, 2.151], ["S", 0.2413, 0.9174, 2.151]], "relaxed_in": "r²SCAN+rVV10"}, "bulk_crystal": {"cell": {"a": 5.562, "b": 12.391, "c": 6.89, "beta": 104.61}, "sites": [["Cd", "2a", 0, 0, 0], ["C", "2e", 0.1017, 0.25, 0.1157], ["C", "2e", 0.5405, 0.25, 0.3883], ["C", "4f", 0.4214, 0.1548, 0.315], ["C", "4f", 0.4382, 0.0963, 0.8096], ["N", "4f", 0.2019, 0.1548, 0.1788], ["N", "4f", 0.3515, 0.6007, 0.1022], ["H", "2e", 0.718, 0.25, 0.4985], ["H", "2e", 0.9246, 0.25, 0.0045], ["H", "4f", 0.5026, 0.0769, 0.3641], ["S", "4f", 0.1488, 0.0874, 0.6842]], "relaxed_in": "r²SCAN+rVV10", "starting_structure": "a measured one from the Crystallography Open Database"}}, "values": {"exfoliation_energy_meV_per_Å2": 14.6, "exfoliation_energy_meV_per_atom": 30, "layer_band_gap_eV": 2.62, "layer_gap_is_direct": true, "layer_valence_top_at": "Γ", "layer_conduction_bottom_at": "Γ", "layer_band_gap_hse06_eV": 3.49, "layer_ionisation_energy_eV": 5.74, "layer_electron_affinity_eV": 3.11, "layer_magnetic_order": "none", "layer_thickness_between_outermost_nuclei_Å": 6.61, "layer_strain_when_freed_percent": {"least": -0.7, "greatest": 1.1}, "layer_spacing_in_the_crystal_Å": 6.67, "shortest_contact_between_layers_Å": 2.68}, "ground_state": {"method": "r²SCAN+rVV10", "program": "dft", "energy_above_hull_meV_per_atom": 255, "magnetic_order": "none"}, "notes_on_the_results": {"notes": ["Where the edges lie is less sure than the gap, since other valleys may come close.", "In HSE06, by the DFT code, at the same positions and without spin–orbit coupling, the layer's gap is 3.49 eV, direct or nearly so. The crystal's gap in HSE06 is 3.61 eV."]}, "run_times": {"this_property": ["r²SCAN+rVV10 single point, 9 runs (34 atoms): from 9 s (32 k-points) to 12 s (8 k-points, cell with vacuum) on 16 vCPUs (AMD EPYC), summing to 94 s.", "r²SCAN+rVV10 relaxation in a fixed cell, 5 runs (34 atoms): from 19 s (32 k-points, 7 steps) to 31 s (8 k-points, cell with vacuum, 7 steps) on 16 vCPUs (AMD EPYC), summing to 2.0 min.", "r²SCAN+rVV10 single point with band energies, 2 runs (34 atoms, 8 k-points, cell with vacuum): 19 s (bands at 10 k-points) and 40 s (bands at 46 k-points) on 16 vCPUs (AMD EPYC).", "HSE06 single point with band energies (34 atoms, 4 k-points, bands at 2 k-points, cell with vacuum): 30 s on 32 vCPUs (AMD EPYC).", "HSE06 single point with band energies (34 atoms, 24 k-points, bands at 3 k-points): 36 s on 16 vCPUs (AMD EPYC).", "Together these used 99 vCPU-minutes."]}}